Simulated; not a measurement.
{"formula": "Ca5Si2O8(CO3)", "space_group": "P2_1/c", "property": "point defect", "of": {"defect": "Co on Ca's site", "site": ["Ca", "4e", 0.0445, 0.0608, 0.2602]}, "method": {"name": "r²SCAN supercell at one k-point, searched from several starting structures in PBEsol, corrected for its size, and set against HSE06's band edges", "program": "VASP 6.6.1, with our DFT code for the band edges and the permittivity, and pydefect 0.10.1 for the correction", "known_error": "Twenty-nine levels of Ti to Cu, nearly all in tetrahedral semiconductors, were 0.2 eV from measured ones on average, but both in gaps of over 3.5 eV were 0.8 too high; formation energies were 0.5 eV off for Schottky and Frenkel pairs, nearly all in halides, and a like calculation of neutral oxygen vacancies was 0.8 eV off."}, "notes": ["Charges from +3 to −3 were calculated, in a supercell of 152 atoms whose images lie 12.4 Å apart. There, at one mean-value k-point, away from Γ, VASP relaxed 46 defect structures with PBEsol, and then, with r²SCAN, the best at each charge that the defect held. A relaxation stops, often at its first step in the second functional, once it is predicted to gain under 4 meV more in the first or 8 meV in the second, and that gain is counted. One that runs out of steps may have up to 50 meV left. The size correction (after Kumagai and Oba) uses a static permittivity of 8.6 to 11.8 by axis. Of two sites it is on the one that is lowest at a charge of +1, by 0.02 eV in PBEsol. Its other charges were started only there, and on another site its levels may differ. Of the five sites that Ca has, only three were calculated.", "Only the nearest neighbours are listed, so longer bonds may be left out.", "The remaining notes are on the crystal's structure and ground state.", "The gap in r²SCAN is typically 20 to 30% too narrow, by our tests."], "caution": "Some of these results are doubtful; see the notes after them.", "structure": {"cell": {"a": 14.145, "b": 6.687, "c": 10.456, "beta": 101.35}, "sites": [["Ca", "4e", 0.0445, 0.0608, 0.2602], ["Ca", "4e", 0.111, 0.7418, 0.0323], ["Ca", "4e", 0.3262, 0.0082, 0.1333], ["Ca", "4e", 0.3308, 0.0086, 0.5458], ["Ca", "4e", 0.4264, 0.6599, 0.3595], ["Si", "4e", 0.1044, 0.2497, 0.0266], ["Si", "4e", 0.4434, 0.223, 0.3666], ["C", "4e", 0.2196, 0.6994, 0.3114], ["O", "4e", 0.0305, 0.1617, 0.8991], ["O", "4e", 0.0337, 0.1523, 0.6162], ["O", "4e", 0.1288, 0.7181, 0.2924], ["O", "4e", 0.1653, 0.0686, 0.1095], ["O", "4e", 0.17, 0.0766, 0.4769], ["O", "4e", 0.2638, 0.6974, 0.2141], ["O", "4e", 0.2703, 0.688, 0.4289], ["O", "4e", 0.3887, 0.1667, 0.7349], ["O", "4e", 0.4031, 0.505, 0.8607], ["O", "4e", 0.418, 0.1641, 0.9948], ["O", "4e", 0.4406, 0.7415, 0.1265]], "relaxed_in": "r²SCAN", "starting_structure": "a measured one from the Crystallography Open Database"}, "values": {"stable_charges": null, "transition_levels": null, "formation_energy_with_fermi_level_at_valence_band_top_eV": null, "formation_energy_with_fermi_level_in_mid_gap_eV": null}, "ground_state": {"method": "r²SCAN", "program": "our DFT code", "energy_above_hull_meV_per_atom": 0, "magnetic_order": "none"}, "notes_on_the_results": {"notes": ["The band edges are HSE06's, by our DFT code, 6.4 eV apart. Aligned by the mean electrostatic potential, HSE06's valence-band top lies 0.78 eV below r²SCAN's, and its conduction-band bottom 0.29 eV above r²SCAN's, whose gap is 5.32 eV with the supercell's settings. Unless it is said below, a deep level stays put while those edges move, so its depth changes by that edge's shift.", "The defect's levels aren't settled, since at a charge of +3 and −3 a run didn't finish or didn't settle.", "The study goes on without counting those runs of the defect, so none of the numbers below is settled. As the Fermi level rises through the gap, the defect's charge goes from +2 to +1, then 0, then −1, then −2, then −3. (+2/+1) lies 0.29 eV above the valence-band top and 6.10 eV below the conduction-band bottom. (+1/0) lies 1.56 eV above the valence-band top and 4.84 eV below the conduction-band bottom. (0/−1) lies 4.76 eV above the valence-band top and 1.64 eV below the conduction-band bottom. (−1/−2) lies 5.08 eV above the valence-band top and 1.31 eV below the conduction-band bottom. (−2/−3) lies 5.55 eV above the valence-band top and 0.84 eV below the conduction-band bottom.", "At a charge of +1, with two unpaired electrons and 93% of the atoms' spin on one Co, it has 5 O at 1.91 to 2.11 Å, where Ca had 8 O at 2.33 to 2.62 Å (of which 3 O are now 3.18 to 3.28 Å away), and lies 0.7 Å off the site. At a charge of 0, with three unpaired electrons and 92% of the atoms' spin on one Co, it has 5 O at 2.06 to 2.13 Å, where Ca had 8 O at 2.33 to 2.62 Å (of which 3 O are now 3.14 to 3.24 Å away), and lies 0.6 Å off the site. At a charge of +2, with three unpaired electrons and 76% of the atoms' spin on one Co, it has 5 O at 1.88 to 2.04 Å, where Ca had 8 O at 2.33 to 2.62 Å (of which 3 O are now 3.19 to 3.33 Å away), and lies 0.7 Å off the site. At a charge of −1, with two unpaired electrons and 96% of the atoms' spin on one Co, it has 5 O at 2.15 to 2.29 Å, where Ca had 8 O at 2.33 to 2.62 Å (of which 3 O are now 3.17 to 3.29 Å away), and lies 0.6 Å off the site. At a charge of −2, with one unpaired electron and 85% of the atoms' spin on one Co, it has 1 C at 1.93 Å and 3 O at 1.96 to 2.18 Å, where Ca had 8 O at 2.33 to 2.62 Å (of which 5 O are now 3.26 to 4.33 Å away), and lies 1.7 Å off the site.", "Formation energy, not settled: 1.07 eV with the Fermi level in mid-gap (−0.78 eV at the valence-band top and −2.72 eV at the conduction-band bottom), under the conditions of growth that favour the defect most, with chemical potentials, counted from the elements at 0 K, of 0.00 eV for Co and −4.56 eV for Ca, in equilibrium with elemental Co, solid CaCO₃ from the Materials Project, solid Co₃O₄ from the Materials Project and solid CaSiO₃ from the Materials Project. Where the energy is below zero, the defect would form until it had moved the Fermi level.", "At a charge of −1 the defect can capture a hole from the valence-band top, which frees 4.76 eV. Its luminescence isn't settled, since its levels aren't, so these numbers are only for information. The atoms then move, by 3.1 amu^½ Å in mass-weighted distance, and give 1.26 eV to phonons, so the emission peaks at 3.50 eV. Of that relaxation, 0.40 eV is the correction for the cell's size, mostly for the ions' polarisation beyond it. The motion and its forces are only those within the cell. By the forces that set off that motion, the phonons' mean energy is 70 meV, and so the Huang–Rhys factor is 18. That makes the band 0.70 eV wide at half its height in the cold, and 0.75 eV at 300 K. The two states' parabolas cross 2.4 eV up, which is the classical barrier to capture without light. Any error in HSE06's gap passes into these energies.", "At a charge of +3 and −3 at least one starting structure didn't settle, or rearranged the whole cell, and is left out. It didn't settle on every site, so a lower one may have been missed. Where Co has a partly filled d or f shell, its levels are less sure, since r²SCAN misplaces such a shell. The spin isn't settled, since with four unpaired electrons the charge of +1 lies only about 0.07 eV higher than with two. That near the valence-band top, and at so high a charge, (+2/+1) may not lie in the gap at all, given the error of the correction for the cell's size."]}, "run_times": {"this_property": ["Our DFT code, r²SCAN single point (76 atoms, 12 k-points): 11 s on 16 vCPUs (AMD EPYC).", "Our DFT code, HSE06 single point with band energies (76 atoms, 9 k-points, bands at 1 k-point): 6.3 min on 32 vCPUs (AMD EPYC).", "Our DFT code, r²SCAN single point with band energies (76 atoms, 30 k-points, bands at 4 k-points): 28 s on 16 vCPUs (AMD EPYC).", "Our DFT code, r²SCAN DFPT Γ-point phonons, permittivity and Born charges with their ground state (76 atoms, 12 k-points, further k-points of its own for the field's response): 6.1 min on 16 vCPUs (AMD EPYC).", "pydefect, finite-size charge corrections, 48 runs: 2 to 4 s each on 4 vCPUs, summing to 1.9 min.", "Its runs, timed or not, include those on the perfect crystal, and any on an element, but not those behind its hull of competing phases."]}}